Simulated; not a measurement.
{"formula": "RbAm2Cl6", "space_group": "P-31m", "property": "magnetic ordering temperature, exchange couplings and magnons", "method": {"name": "r²SCAN linear response, with a classical Monte Carlo", "program": "The DFT code and UppASD 6.0.2", "known_error": "Our tests had too few crystals with such spins to give its error, but a weak ferromagnet's temperature can be over ten times too high."}, "notes": ["These values belong to the calculated collinear order, which may well not be the real one, and another order would have others.", "The spins are turned slightly, with all the electrons free to relax, and the energy is mapped on E = −Σ J e·e over pairs of unit vectors, so a positive J favours parallel spins.", "The response is on a k-mesh of 300 points, with 102 empty bands and a smearing of 0.1 eV.", "The Curie–Weiss temperature is much rougher than an ordering temperature, and can have the wrong sign where couplings compete.", "The remaining notes are on the crystal's structure and ground state.", "Nearly all the compounds of Am from which the hull is built are copies of like elements' compounds, so a missing competing phase is likelier than usual.", "A partly filled 5f shell has several states in r²SCAN, and a calculation can end in one that is up to 0.1 eV per atom above the lowest, with another gap and another ranking of the magnetic orders. In our tests, r²SCAN's volumes for metals with moments on americium ran from 4 to 15% too large. In our tests against measurement, r²SCAN bound trivalent americium too weakly, by about 0.8 eV for each Am atom, and tetravalent by 0.4. So it can make americium divalent where it really isn't.", "The ground state's moments on americium are the spins alone, without the orbital moments that spin–orbit coupling brings. In trivalent americium, the usual kind, the orbital moment cancels the spin, so americium may really have no moment.", "DFT can miss strong correlation in the 5f bands of americium, so the real states at the Fermi level may be quite different.", "Without a U, r²SCAN+rVV10 can turn an insulating oxide or halide with moments into a metal.", "r²SCAN+rVV10 can give a metal moments that are too large, or that the real one lacks, and can choose the wrong order."], "caution": "Some of these results are doubtful; see the notes after them.", "structure": {"cell": {"a": 7.315, "c": 6.62}, "sites": [["Rb", "1a", 0, 0, 0], ["Am", "2d", "1/3", "2/3", 0.5], ["Cl", "6k", 0.3762, 0, 0.2622]], "relaxed_in": "r²SCAN+rVV10", "starting_structure": "a guess, made by putting other elements into another crystal's structure, with its cell estimated from like compounds, by learned potentials and a fit to DFT's volumes"}, "values": {"curie_temperature_K": null}, "ground_state": {"method": "r²SCAN+rVV10", "program": "dft", "energy_above_hull_meV_per_atom": 57, "magnetic_order": "ferromagnetic", "kind_of_order_is_decided_in_this_method": false}, "notes_on_the_results": {"notes": ["Because of the f moments of Am, none of the figures below is given as a value.", "An oxide or a halide without a gap is often a false metal, whose couplings can be far from the real crystal's.", "In this calculation it is a metal. Its spins are Am 6.49 μB, with what they induce around them. Spin–orbit coupling is left out, and the functional describes the f moments of Am badly, so what follows may be far from the truth.", "The chief couplings in meV, each with the first atom's number of such neighbours: Am–Am +11.1 (2 at 4.22 Å), +3.4 (1 at 4.22 Å), +0.01 (2 at 6.62 Å), +0.13 (2 at 7.32 Å), +0.06 (4 at 7.32 Å).", "All of one atom's couplings add up to: Am +26.2 meV. The model fades them out between 7 and 14 Å, and each sum is of the faded ones, though the chief couplings are given whole. Pairs that the crystal's symmetry relates have different couplings in this order, which no Heisenberg model on a rigid lattice would give. One cause may be that the order strains the cell, so that the pairs' lengths differ from those listed by up to 0.07 Å. The couplings are therefore averaged for all but the magnons, and then add up to: Am +26.2 meV.", "In the model this order is stable against every small turn, so no spiral, canting or other order lies lower.", "In a classical Monte Carlo (UppASD) it orders at 42 K, against 101 K in mean field. In one direction its order has next to no stiffness, since its layers or chains are hardly coupled or since couplings cancel, and a lone layer or chain of such spins never quite orders. So the Monte Carlo's figure is only an estimate: the temperature at which the order spreads across the finite sample that was simulated, or across one of its layers. Whether and where the real crystal orders would depend on its anisotropy and on quantum fluctuations, which are left out. The Curie–Weiss temperature is +101 K.", "Magnons, by UppASD's linear spin-wave theory without anisotropy: their band is 16 meV wide, and the stiffness D of ħω = Dq² is 7.3 meV Å², the geometric mean of three principal values that run from 0.40 to 47. That is an exchange stiffness A of 0.12 pJ/m. The higher magnons would be broadened by the electrons' spin flips.", "The remaining notes are on the crystal's structure and ground state.", "The magnetic order is undecided, since the lowest states are too close to rank with confidence.", "A distortion to a lower symmetry strains the crystal by up to 1.1% and shifts atoms by up to 0.06 Å, which is averaged out in the structure that is given.", "Spin–orbit coupling takes the ground state's density of states at the Fermi level from 0.53 to 1.54 per eV per atom. So large a change may come from a sharp peak, and is then unreliable."]}, "run_times": {"this_property": ["r²SCAN single point (9 atoms, 60 k-points, spin-polarised, light settings): 21 s on 4 vCPUs (AMD EPYC).", "r²SCAN single point with exchange couplings (9 atoms, 300 k-points, spin-polarised): 22 min on 16 vCPUs (Intel Xeon).", "UppASD, classical Heisenberg Monte Carlo temperature scan with the model's ground state and spin waves (2 spins and 70 couplings per cell, supercells of some thousands of spins): 36 s on 16 vCPUs (AMD EPYC).", "Together these used 5.9 vCPU-hours."]}}